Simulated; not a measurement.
{"formula": "Ce2NBr3", "space_group": "I4_1/a", "property": "magnetic ordering temperature, exchange couplings and magnons", "method": {"name": "r²SCAN+U (U = 1 eV on Ce) fit to collinear orders' energies, with a classical Monte Carlo", "program": "The DFT code and UppASD 6.0.2", "known_error": "Our tests had too few crystals with such spins to give its error."}, "notes": ["These values belong to the calculated collinear order, which may well not be the real one, and another order would have others.", "The couplings are from the energies of collinear orders, with the relaxed crystal held. 22 runs were made, in cells of up to 96 atoms. The k-meshes have 4 to 8 points.", "The Curie–Weiss temperature is much rougher than an ordering temperature, and can have the wrong sign where couplings compete.", "With the same couplings, quantum spins S would have mean-field and Curie–Weiss temperatures (S + 1)/S times as large as these classical ones.", "With a U the couplings and magnons may still be too strong. Classical spins order too low, which can hide that in the temperature.", "An element's sites are numbered as they come in the structure.", "The remaining notes are on the crystal's structure and ground state.", "In our tests on UO₂, CeO₂ and CeF₃, the gap in r²SCAN+U was about 1 to 3 eV too narrow (against the measured gaps in Chen and Kaltsoyannis, J. Phys. Chem. C 126, 11426, 2022; Lukens et al., Chemical Science, 2023; and Itoh et al., Journal of Luminescence, 2009).", "r²SCAN+U can choose the wrong magnetic order, or give one to a crystal that really has none."], "caution": "Some of these results are doubtful; see the notes after them.", "structure": {"origin_choice": 2, "cell": {"a": 14.768, "c": 12.096}, "sites": [["Ce", "16f", 0.129, 0.0257, 0.2475], ["Ce", "16f", 0.1596, 0.4184, 0.449], ["N", "16f", 0.2211, 0.4937, 0.5989], ["Br", "16f", 0.0171, 0.0758, 0.6048], ["Br", "16f", 0.0418, 0.378, 0.8901], ["Br", "16f", 0.0804, 0.404, 0.1938]], "relaxed_in": "r²SCAN+U (U = 1 eV on Ce)", "starting_structure": "a measured one from the Crystallography Open Database"}, "values": {"neel_temperature_K": null}, "ground_state": {"method": "r²SCAN+U", "program": "dft", "energy_above_hull_meV_per_atom": 0, "magnetic_order": "antiferromagnetic", "kind_of_order_is_decided_in_this_method": false}, "notes_on_the_results": {"notes": ["Because of the f moments of Ce, none of the figures below is given as a value.", "They are fitted to E = −Σ J e·e over pairs of unit vectors, so a positive J favours parallel spins. There are 16 couplings, out to 7.0 Å, which take in those of longer bonds. Of the couplings, 5 are too small to tell from none, and taken as none. The fit misses the energies by 0.01 meV per spin, where those energies span 0.62 meV per spin. The spins are Ce1 1.0 and Ce2 1.0 μB, by the orders' net moments. Spin–orbit coupling is left out, and the functional describes the f moments of Ce badly, so what follows may be far from the truth.", "The chief couplings in meV, each with the first atom's number of such neighbours and how their spins lie: Ce1–Ce2 −0.23 (1 at 3.51 Å, opposed), −0.07 (1 at 4.01 Å, opposed), −0.21 (1 at 4.02 Å, opposed), +0.06 (1 at 4.75 Å, parallel), +0.03 (1 at 4.98 Å, parallel), +0.02 (1 at 5.52 Å, opposed), +0.03 (1 at 6.31 Å, parallel); Ce2–Ce2 −0.17 (2 at 3.95 Å, parallel), +0.02 (1 at 5.44 Å, opposed), +0.01 (2 at 6.45 Å, opposed); Ce1–Ce1 −0.10 (2 at 3.98 Å, parallel).", "All of one atom's couplings add up to: Ce1 +0.42, Ce2 +0.25 meV. In such a sum each counts as positive where it favours this order. In the model, parallel spins lie 0.48 meV per spin above this order, with the structure held.", "Cooled in UppASD, the model ends in a spiral or canted state, 0.02 meV per spin below this order. That gain is 9.6% of the cooled state's energy. In that state the Ce2–Ce2 pairs at 3.95 Å that are parallel in this order have a mean cosine of −0.02, and the Ce1–Ce2 pairs at 4.02 Å that are opposed in this order have a mean cosine of −0.60.", "In a classical Monte Carlo (UppASD) the cooled state orders at 0.35 K, against 1.5 K in mean field. That state isn't the collinear order that was calculated. Many other orders have almost the same energy, and the order in which the simulated sample began may only be frozen in, so the Monte Carlo's figure is an upper bound. The Curie–Weiss temperature is −2.4 K for these classical spins.", "The remaining notes are on the crystal's structure and ground state.", "Learned potentials relaxed some other structures of this formula and put them higher, and DFT didn't calculate them, so one may still be lower.", "The magnetic order is undecided, since the lowest states are too close to rank with confidence."]}, "run_times": {"this_property": ["r²SCAN+U single point, 20 runs (spin-polarised): from 2.4 min (48 atoms, 2×2×2 k-mesh) to 15 min (96 atoms, 4 k-points) on 16 vCPUs (AMD EPYC), summing to 1.8 h.", "r²SCAN+U single point, 2 runs (96 atoms, 4 k-points, spin-polarised): 5.7 to 8.8 min each on 32 vCPUs.", "UppASD, classical Heisenberg Monte Carlo temperature scan with the model's ground state (16 spins and 84 couplings per cell, supercells of some thousands of spins): 90 s on 16 vCPUs (AMD EPYC).", "Together these used 36 vCPU-hours."]}}